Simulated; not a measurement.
{"formula": "Tl2CuMnS4", "space_group": "Fddd", "property": "electric field gradients and quadrupole couplings", "method": {"name": "r²SCAN", "program": "dft", "known_error": "In our tests on 74 crystals, none a known magnet or with a U, 83 quadrupole couplings lay typically 10% from the measured ones, but small ones can be far off, and in four salts with nearly degenerate d orbitals Fe's Mössbauer splittings were mostly 1.6 to 3 times too large."}, "notes": ["The gradients are for atoms at rest. Vzz is the tensor's principal value of largest size. A coupling is the size of eQVzz/h, for the isotope's tabulated quadrupole moment Q (Stone, IAEA, INDC(NDS)-0833, 2021).", "Spin–orbit coupling is left out, which can move the gradients at and beside Tl. In our tests it moved some heavy elements' by next to nothing, and Bi's in Bi₂Se₃ by over half.", "We haven't compared a gradient at Tl with measurement, so the known error doesn't cover it.", "The gradients are those of the magnetic state, whose order, uneven filling of the orbitals or slight distortion can give a site a gradient or an asymmetry that the structure's symmetry forbids. Where it makes a site's atoms differ, the largest is given. An NQR line leaves out the hyperfine field of that order, which would split it.", "The remaining notes are on the crystal's structure and ground state.", "r²SCAN can choose the wrong magnetic order, or give one to a crystal that really has none."], "caution": "Some of these results are doubtful; see the notes after them.", "structure": {"origin_choice": 2, "cell": {"a": 5.445, "b": 13.229, "c": 21.56}, "sites": [["Tl", "16g", 0.125, 0.125, 0.4438], ["Cu", "8a", 0.125, 0.125, 0.125], ["Mn", "8b", 0.125, 0.125, 0.625], ["S", "32h", 0.101, 0.2824, 0.9318]], "relaxed_in": "r²SCAN", "starting_structure": "a calculated one, made by putting other elements into a structure from the Materials Project or the Crystallography Open Database and relaxing it with the learned potential PET-OMat"}, "values": {"sites": {"Tl": {"Vzz_1e21_V_per_m2": -6.33, "asymmetry": 0.45}, "Cu": {"Vzz_1e21_V_per_m2": 0.94, "asymmetry": 0.47, "Vzz_axis": "along b", "isotope": "63Cu", "quadrupole_coupling_size_MHz": 4.99, "highest_NQR_line_MHz": 2.58}, "Mn": {"Vzz_1e21_V_per_m2": 0.47, "asymmetry": 1.0, "isotope": "55Mn", "quadrupole_coupling_size_MHz": 3.72, "highest_NQR_line_MHz": 0.986}, "S": {"Vzz_1e21_V_per_m2": -5.23, "asymmetry": 0.97, "isotope": "33S", "quadrupole_coupling_size_MHz": 8.78, "highest_NQR_line_MHz": 5.03}}}, "ground_state": {"method": "r²SCAN", "program": "dft", "energy_above_hull_meV_per_atom": 54, "magnetic_order": "antiferromagnetic"}, "notes_on_the_results": {"notes": ["By Löwdin's projections, Cu's d orbitals hold 9.66 electrons, and dxy + dx²−y² − (dxz + dyz)/2 − dz² is −0.02, with z along the axis of Vzz. These counts move charge from anions to cations, so they compare only between sites with like neighbours, and to about 0.03 electron. A positive imbalance makes Vzz more positive, but uneven p orbitals, which aren't counted, often outweigh it.", "Where the asymmetry is near 1, Vzz's sign and axis say little.", "The remaining notes are on the crystal's structure and ground state.", "Without a U, the gap in r²SCAN of a compound with moments on an open d shell can be several times too narrow."]}, "run_times": {"this_property": ["r²SCAN single point with electric field gradients (16 atoms, 160 k-points, spin-polarised): 1.9 min on 16 vCPUs (Intel Xeon).", "r²SCAN single point (16 atoms, 160 k-points, spin-polarised): 2.5 min on 16 vCPUs (Intel Xeon).", "Together these used 70 vCPU-minutes."]}}